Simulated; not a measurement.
{"formula": "GdScO3", "space_group": "P6_3/mmc", "property": "surface energy and band edges", "of": {"face": "(1 0 -1 0)", "termination": "ScO2, with Gd2O2 at 1.04 Å beneath it as cut"}, "method": {"name": "r²SCAN on a slab, with HSE06 for the band edges that are marked so", "program": "dft", "known_error": "Magnets with a gap are untested, and on ten faces of other crystals ionisation energies were on average 0.8 eV too low in r²SCAN and 0.4 eV off in HSE06, and up to 1.7 and 1.1 too low."}, "notes": ["The slab was started in the crystal's magnetic order, and no other was tried at the face.", "The band edges are the crystal's own, and leave out the face's states in the gap.", "The moments are sizes, for each element's outermost atoms, however deep those lie. Each is within a sphere whose radius is about 0.4 of its atom's shortest bond, so a change in that bond at the face changes the value by that alone.", "The cut breaks 9.0 Gd–O (2.32 Å) and 4.5 Sc–O (2.08 Å) bonds per nm², for the two new faces together.", "The slab's atoms weren't shaken in DFT, so any distortion that orders the orbitals at the face may have been missed. In our tests with a U on six faces whose ions have a choice of orbitals, shaking lowered two surface energies, by 12 and 23%.", "The slab is bare and stoichiometric. A learned potential (PET-OMat, with Tb for Gd) chose its cut and starting positions, from which r²SCAN relaxed it, with its middle held. A reconstruction may have been missed.", "The remaining notes are on the crystal's structure and ground state.", "The gap in r²SCAN is typically 20 to 30% too narrow, by our tests.", "r²SCAN can choose the wrong magnetic order, or give one to a crystal that really has none."], "values": {"surface_energy_J_per_m2": 1.15, "ionisation_energy_eV": 5.69, "electron_affinity_eV": 2.15, "ionisation_energy_hse06_eV": 6.45, "electron_affinity_hse06_eV": 1.64, "gap_at_face_eV": 3.23, "filled_surface_states_above_valence_top_eV": 0.13, "empty_surface_states_below_conduction_bottom_eV": 0.18, "tensile_surface_stress_averaged_over_directions_N_per_m": 1.4, "outer_atoms_move_out_from_slab_middle_A": {"Sc": -0.28, "O": -0.01}, "moment_within_spheres_of_topmost_atoms_μB": {"Gd": 6.84}, "their_moment_within_spheres_in_the_crystal_μB": {"Gd": 6.86}}, "structure": {"cell": {"a": 3.611, "c": 12.298}, "sites": [["Gd", "2a", 0, 0, 0], ["Sc", "2c", "1/3", "2/3", 0.25], ["O", "2b", 0, 0, 0.25], ["O", "4f", "1/3", "2/3", 0.0836]], "relaxed_in": "r²SCAN", "starting_structure": "a calculated one from the Alexandria database", "slab": {"atoms": 60, "thickness_A": 18.8, "surface_cell": {"a": 3.61, "b": 12.3, "gamma": 90.0}}}, "ground_state": {"method": "r²SCAN", "program": "dft", "energy_above_hull_meV_per_atom": 42, "magnetic_order": "antiferromagnetic"}, "notes_on_the_results": {"notes": ["The remaining notes are on the crystal's structure and ground state.", "The crystal lies 42 meV per atom above another structure of this formula, a measured one (COD 1539552) in space group Pnma."]}, "run_times": {"this_property": ["The learned potential PET-OMat, first guess at the structure, which DFT may not use (20 atoms): 11 s on 4 vCPUs (AMD EPYC).", "The learned potential PET-OMat, screening and relaxations of candidate slabs, 4 runs: from 58 s (at most 96 atoms, 1 face) to 7.5 min (at most 200 atoms, 6 faces) on 16 vCPUs (AMD EPYC), summing to 15 min.", "r²SCAN relaxation in a fixed cell, 6 runs (spin-polarised, cell with vacuum): from 43 s (40 atoms, 10 k-points, 6 steps) to 7.1 min (120 atoms, 6 k-points, 7 steps) on 16 vCPUs, summing to 18 min.", "r²SCAN single point, 7 runs (spin-polarised, cell with vacuum): from 32 s (40 atoms, 12 k-points) to 3.3 min (120 atoms, 6 k-points) on 16 vCPUs (AMD EPYC), summing to 9.6 min.", "r²SCAN single point, 5 runs (spin-polarised): from 27 s (20 atoms, 48 k-points) to 66 s (60 atoms, 2 k-points, cell with vacuum) on 4 vCPUs (AMD EPYC), summing to 3.5 min.", "r²SCAN single point with band energies, 3 runs (spin-polarised, cell with vacuum): from 91 s (60 atoms, 12 k-points, bands at 21 k-points) to 11 min (120 atoms, 6 k-points, bands at 17 k-points) on 16 vCPUs (AMD EPYC), summing to 16 min.", "r²SCAN single point with band energies, 2 runs (20 atoms, 30 k-points, bands at 1 k-point, spin-polarised): 20 to 22 s each on 4 vCPUs (AMD EPYC).", "HSE06 single point with band energies (20 atoms, 30 k-points, bands at 3 k-points, spin-polarised): 48 s on 16 vCPUs (AMD EPYC).", "HSE06 single point, 3 runs (spin-polarised, cell with vacuum): from 1.8 min (60 atoms, 2 k-points) to 3.1 min (80 atoms, 2 k-points) on 16 vCPUs (AMD EPYC), summing to 6.9 min.", "Together these used 18 vCPU-hours.", "These runs were for 3 cuts of its faces together."]}}